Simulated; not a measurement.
{"formula": "SrRhPtAl5", "space_group": "Imm2", "property": "relaxed structure and formation energy", "method": {"name": "r²SCAN", "program": "dft", "known_error": "On alloys and other crystals with few anions or none in our tests, it missed measured formation enthalpies by 0.05 eV per atom and volumes by 1.5% on average. Its competing phases and elements may have used any of our builds. Put on one zero, their energies agreed within 0.13 meV per atom in nine of ten, but about one magnetic run in fifty ended in another state."}, "notes": ["A learned potential took the relaxation's first steps, and DFT finished it. No distortion of lower symmetry was looked for, except any that an order of spins or orbitals brings, so the crystal may be unstable against one.", "The values with spin–orbit coupling rest on a further run, with no atom moved. All the others leave it out.", "The hull is built from a list of measured and predicted phases of these elements, in the same method. Most of those were relaxed by a learned potential and then loosely by DFT, which in a few left the potential's cell as it was.", "In our tests the cohesive energies of 22 transition metals missed by 0.4 eV per atom on average, and a compound carries its elements' errors in proportion.", "The states at the Fermi level are averaged over about 0.1 eV.", "A label such as Al1 counts that element's sites, in the structure's order.", "The formation energy is relative to fcc Sr (ferromagnetic in r²SCAN, unlike the real metal; the moments lower that metal by about 8 meV per Sr atom), fcc Rh, fcc Pt and fcc Al.", "Our list of phases has no other structure of this formula, so none was compared."], "values": {"formation_energy_eV_per_atom": -0.795, "energy_above_hull_meV_per_atom": 40, "cohesive_energy_eV_per_atom": 4.65, "band_gap_eV": 0.0, "states_at_fermi_level_per_eV_per_atom": 0.4, "unenhanced_sommerfeld_coefficient_mJ_per_K2_per_mol_of_atoms": 0.94, "density_g_per_cm3": 5.73, "volume_Å3_per_atom": 18.87, "magnetic_order": "none", "formation_energy_with_spin_orbit_eV_per_atom": -0.792, "band_gap_with_spin_orbit_eV": 0.0, "states_at_fermi_level_with_spin_orbit_per_eV_per_atom": 0.4, "dimensions_of_bonding": 3, "is_polar": true, "nearest_neighbours_Å": {"Rh–Al": 2.33, "Pt–Al": 2.39, "Sr–Pt": 3.34}, "neighbours": {"Sr": "2 Pt at 3.34 Å, 2 Rh at 3.39 Å, 14 Al at 3.46 to 3.69 Å and 2 Sr at 4.11 Å", "Rh": "7 Al (1 at 2.33, 2 at 2.49 and 4 at 2.57 Å) and 2 Sr at 3.39 Å", "Pt": "7 Al (1 at 2.39, 2 at 2.52 and 4 at 2.60 Å) and 2 Sr at 3.34 Å", "Al1": "1 Rh at 2.33 Å, 1 Pt at 2.39 Å (Rh–Al–Pt 180°), 8 Al (4 at 2.94 and 4 at 2.97 Å) and 2 Sr at 3.66 Å", "Al2": "1 Pt at 2.52 Å, 2 Rh at 2.57 Å, 6 Al at 2.72 to 3.22 Å and 3 Sr (2 at 3.47 and 1 at 3.69 Å)", "Al3": "1 Rh at 2.49 Å, 2 Pt at 2.60 Å, 6 Al at 2.80 to 3.22 Å and 3 Sr (2 at 3.46 and 1 at 3.67 Å)"}, "lowest_mixture_of_other_formulas": [{"formula": "Sr2Pt3Al8", "space_group": "P4_2/nmc", "share_of_atoms": 0.542, "formation_energy_eV_per_atom": -0.875, "structure_is_from": "OQMD"}, {"formula": "SrRh2Al8", "space_group": "Pbam", "share_of_atoms": 0.183, "formation_energy_eV_per_atom": -0.63, "structure_is_by_analogy": true}, {"formula": "Sr3Rh4Al12", "space_group": "P6_3/mmc", "share_of_atoms": 0.158, "formation_energy_eV_per_atom": -0.692, "structure_is_by_analogy": true}, {"formula": "RhAl", "space_group": "Pm-3m", "share_of_atoms": 0.117, "formation_energy_eV_per_atom": -1.167, "structure_is_from": "the Materials Project"}], "energy_above_that_mixture_meV_per_atom": 40}, "structure": {"cell": {"a": 4.11, "b": 7.312, "c": 10.048}, "sites": [["Sr", "2a", 0, 0, 0], ["Rh", "2b", 0, 0.5, 0.2323], ["Pt", "2b", 0, 0.5, 0.7622], ["Al", "2b", 0, 0.5, 1.0001], ["Al", "4d", 0, 0.1862, 0.6587], ["Al", "4d", 0, 0.1916, 0.3381]], "relaxed_in": "r²SCAN", "before_relaxation": {"source": "a calculated one from the Open Quantum Materials Database", "space_group": "Imm2", "cell": {"a": 4.094, "b": 7.366, "c": 10.133}, "sites": [["Sr", "2a", 0, 0, 0], ["Rh", "2b", 0, 0.5, 0.2331], ["Pt", "2b", 0, 0.5, 0.7611], ["Al", "2b", 0, 0.5, 0.9999], ["Al", "4d", 0, 0.1877, 0.656], ["Al", "4d", 0, 0.1932, 0.3416]]}}, "notes_on_the_results": {"notes": ["No moments survive from a start with parallel spins."]}, "run_times": {"relaxation_and_ground_state": ["The learned potential PET-MAD, first guess at the structure, which DFT may not use (8 atoms): 10 s on 4 vCPUs (Intel Xeon).", "r²SCAN single point, 4 runs (8 atoms): from 16 s (72 k-points, spin-polarised) to 27 s (576 k-points) on 4 vCPUs (Intel Xeon), summing to 89 s.", "r²SCAN relaxation (8 atoms, 288 k-points, 5 steps): 6 s on 16 vCPUs (AMD EPYC).", "r²SCAN single point with band energies (8 atoms, 288 k-points, bands at 244 k-points): 7 s on 16 vCPUs (AMD EPYC).", "r²SCAN single point with density of states (8 atoms, 135 k-points, 1,080-point k-mesh for the density of states): 48 s on 4 vCPUs (Intel Xeon).", "r²SCAN+SOC single point with density of states (8 atoms, 135 k-points, 1,080-point k-mesh for the density of states): 38 s on 16 vCPUs (Intel Xeon).", "Together these used 23 vCPU-minutes."]}}